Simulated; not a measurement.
{"material": "amorphous Si₀.₆Y₀.₄O₁.₈ on 3C-SiC", "family": "amorphous insulators on silicon, germanium and other cubic channels", "design": {"channel": "3C-SiC", "host": "Si", "guest": "Y", "share": 0.4, "nitrogen": 0}, "what": "one periodic stack of amorphous Si₀.₆Y₀.₄O₁.₈ and 3C-SiC(001), with two interfaces", "formula": "Y12C60O74Si88", "method": "A stack is periodic, with two abrupt interfaces on 3C-SiC(001), and has no native oxide, interlayer, hydrogen or fixed charge. Both of the channel's faces end in Si. The insulator has just enough extra anions to take the electrons of the faces' cut bonds. The insulator was melted and quenched between the faces by the learned potential PET-MAD, with every mass set to 25 u, under restraints that keep the channel whole, its back bonds free of anions, the anions apart and the film unpolarised. Then r²SCAN relaxed it for up to about eight steps at one k-point, with the channel's inner planes held, and lined up the two sides by the potentials at their atoms. The insulator's edges are medians over 6 cells of the glass alone, which PET-MAD quenched and r²SCAN relaxed. They are from PBE0 with 1/ε∞ of exact exchange, in one snapshot of PET-MAD's zero-point and 300 K vibrations. The channel's edges are HSE06's at r²SCAN's lattice, with the valence edge raised as spin–orbit coupling raises r²SCAN's. The code is our DFT code, but for the channel's lattice and spin–orbit shift and the glass's ε∞, which are VASP's.", "check_against_measurements": {"summary": "This method failed its check, against internal photoemission from one group on 12 channels and photoemission from seven groups on silicon. Between channels, a change in the insulator's conduction edge over the channel's valence edge was 0.68 eV off (root mean square), where 0.5 was allowed and predicting no change gives 0.70. A change of insulator was 0.69 eV off for electrons, against 0.64, and 0.87 for holes, against 0.92. Without silica, both were about twice as far off as predicting no change. Against internal photoemission, the conduction edges of insulators other than silica lay 0.5 eV too low on silicon, on average, and 0.5 eV too high on germanium. Barriers for holes were 0.7 eV too high on average, and Al₂O₃'s and HfO₂'s on silicon 0.9 to 2.3 eV too high. Nine of the alloy channels weren't compared, SiGe among them. The channel's gap, which the barrier for electrons subtracts, is unchecked, as are the density, the permittivity and the bonds.", "properties": {}}, "caveats": ["The potential feels no long-range field, and it sets where the ions near the interface end up, and so the interface's dipole. Melting eight pairs again in r²SCAN moved their mean barriers by up to 0.7 eV, and the standard errors leave that out.", "A stack has a gap if r²SCAN gives it over 0.3 eV at its one k-point. The others are averaged in, and the mean is unsound if they are the majority.", "By our own rule, a cell is partly crystallised if its cations' strongest Bragg peak is over half a perfect crystal's. Glassy ones have 0.15 to 0.4 of it, and some lie between.", "The hybrid's gaps of these glasses can miss those of real films by about 2 eV either way. Silica's is 9.9 eV against a measured 8.9 (Afanas'ev and Stesmans, 2000)."], "against_photoemission": "This very pair wasn't compared. In the check's SiO₂ on 3C-SiC, the insulator's conduction edge over the channel's valence edge is within 0.1 eV of one group's measured value, and the barrier for holes is 1.09 eV above what follows from that group's gap of the insulator. This design may miss by another amount.", "this_stack": {"electron_barrier_ev": 2.725, "hole_barrier_ev": 2.663, "r2scan_gap_at_one_k_point_ev": 2.436}, "mean_of_all_stacks": {"electron_barrier_ev": 3.147, "hole_barrier_ev": 2.241, "percent_with_a_gap": 100.0}, "partly_crystallised": false, "strongest_bragg_peak_of_the_cations": 0.268, "mean_atom_of_the_channel_faces": {"bonds_to_insulator_anions": 2.15, "bonds_to_insulator_cations": 0.0, "bonds_along_the_face": 0.0, "share_with_under_four_bonds": 0.0}, "largest_force_left_ev_angstrom": 0.105, "quench_ps": 13.8, "structure_from_learned_potential": {"lattice_angstrom": [[8.708, 4.354, 0.0], [-4.354, 8.708, 0.0], [0.0, 0.0, 30.745]], "sites_fractional": [["Si", 0.0154, 0.0041, 0.4205], ["Si", 0.2995, 0.0978, 0.4214], ["Si", 0.1964, 0.4, 0.4228], ["Si", 0.5075, 0.4836, 0.432], ["Si", 0.3621, 0.7921, 0.4225], ["Si", 0.7296, 0.9122, 0.4291], ["Si", 0.5914, 0.2207, 0.4312], ["Si", 0.9089, 0.3015, 0.4196], ["Si", 0.8002, 0.6035, 0.4218], ["Si", 0.0853, 0.695, 0.4207], ["C", 0.2503, 0.2509, 0.3885], ["C", 0.3438, 0.9472, 0.3869], ["C", 0.447, 0.6453, 0.3939], ["C", 0.5495, 0.3516, 0.3891], ["C", 0.6498, 0.0544, 0.3959], ["C", 0.7495, 0.7592, 0.3911], ["C", 0.8495, 0.4519, 0.3877], ["C", 0.955, 0.1505, 0.387], ["C", 0.0479, 0.8496, 0.3871], ["C", 0.1458, 0.5473, 0.3878], ["Si", 0.103, 0.2011, 0.3523], ["Si", 0.1978, 0.8993, 0.3518], ["Si", 0.3006, 0.5977, 0.3545], ["Si", 0.4015, 0.301, 0.3537], ["Si", 0.5013, 0.9989, 0.3556], ["Si", 0.5957, 0.7017, 0.3562], ["Si", 0.6978, 0.4, 0.3535], ["Si", 0.7981, 0.1007, 0.3547], ["Si", 0.8977, 0.8018, 0.3529], ["Si", 0.9989, 0.4994, 0.3523], ["C", 0.15, 0.05, 0.3186], ["C", 0.45, 0.15, 0.3186], ["C", 0.35, 0.45, 0.3186], ["C", 0.65, 0.55, 0.3186], ["C", 0.55, 0.85, 0.3186], ["C", 0.85, 0.95, 0.3186], ["C", 0.75, 0.25, 0.3186], ["C", 0.05, 0.35, 0.3186], ["C", 0.95, 0.65, 0.3186], ["C", 0.25, 0.75, 0.3186], ["Si", 0.0, 0.0, 0.2832], ["Si", 0.3, 0.1, 0.2832], ["Si", 0.2, 0.4, 0.2832], ["Si", 0.5, 0.5, 0.2832], ["Si", 0.4, 0.8, 0.2832], ["Si", 0.7, 0.9, 0.2832], ["Si", 0.6, 0.2, 0.2832], ["Si", 0.9, 0.3, 0.2832], ["Si", 0.8, 0.6, 0.2832], ["Si", 0.1, 0.7, 0.2832], ["C", 0.25, 0.25, 0.2478], ["C", 0.35, 0.95, 0.2478], ["C", 0.45, 0.65, 0.2478], ["C", 0.55, 0.35, 0.2478], ["C", 0.65, 0.05, 0.2478], ["C", 0.75, 0.75, 0.2478], ["C", 0.85, 0.45, 0.2478], ["C", 0.95, 0.15, 0.2478], ["C", 0.05, 0.85, 0.2478], ["C", 0.15, 0.55, 0.2478], ["Si", 0.1, 0.2, 0.2124], ["Si", 0.2, 0.9, 0.2124], ["Si", 0.3, 0.6, 0.2124], ["Si", 0.4, 0.3, 0.2124], ["Si", 0.5, 1.0, 0.2124], ["Si", 0.6, 0.7, 0.2124], ["Si", 0.7, 0.4, 0.2124], ["Si", 0.8, 0.1, 0.2124], ["Si", 0.9, 0.8, 0.2124], ["Si", 1.0, 0.5, 0.2124], ["C", 0.15, 0.05, 0.177], ["C", 0.45, 0.15, 0.177], ["C", 0.35, 0.45, 0.177], ["C", 0.65, 0.55, 0.177], ["C", 0.55, 0.85, 0.177], ["C", 0.85, 0.95, 0.177], ["C", 0.75, 0.25, 0.177], ["C", 0.05, 0.35, 0.177], ["C", 0.95, 0.65, 0.177], ["C", 0.25, 0.75, 0.177], ["Si", 0.0, 0.0, 0.1416], ["Si", 0.3, 0.1, 0.1416], ["Si", 0.2, 0.4, 0.1416], ["Si", 0.5, 0.5, 0.1416], ["Si", 0.4, 0.8, 0.1416], ["Si", 0.7, 0.9, 0.1416], ["Si", 0.6, 0.2, 0.1416], ["Si", 0.9, 0.3, 0.1416], ["Si", 0.8, 0.6, 0.1416], ["Si", 0.1, 0.7, 0.1416], ["C", 0.25, 0.25, 0.1062], ["C", 0.35, 0.95, 0.1062], ["C", 0.45, 0.65, 0.1062], ["C", 0.55, 0.35, 0.1062], ["C", 0.65, 0.05, 0.1062], ["C", 0.75, 0.75, 0.1062], ["C", 0.85, 0.45, 0.1062], ["C", 0.95, 0.15, 0.1062], ["C", 0.05, 0.85, 0.1062], ["C", 0.15, 0.55, 0.1062], ["Si", 0.1002, 0.1988, 0.0703], ["Si", 0.2023, 0.9035, 0.0691], ["Si", 0.299, 0.6036, 0.0723], ["Si", 0.3986, 0.3041, 0.0722], ["Si", 0.5001, 0.002, 0.0673], ["Si", 0.6001, 0.7026, 0.07], ["Si", 0.6999, 0.398, 0.0725], ["Si", 0.7987, 0.0951, 0.0685], ["Si", 0.9003, 0.8005, 0.0699], ["Si", 0.9998, 0.498, 0.0728], ["C", 0.1565, 0.0544, 0.0311], ["C", 0.4493, 0.1618, 0.0342], ["C", 0.3468, 0.4552, 0.0381], ["C", 0.6507, 0.5467, 0.0384], ["C", 0.5491, 0.8518, 0.0273], ["C", 0.853, 0.9464, 0.0307], ["C", 0.7456, 0.2507, 0.0356], ["C", 0.0479, 0.3516, 0.0372], ["C", 0.9495, 0.6427, 0.0381], ["C", 0.2507, 0.7491, 0.0353], ["Si", 0.0122, 0.0008, 0.9918], ["Si", 0.2977, 0.1431, 0.9979], ["Si", 0.1931, 0.4169, 0.0038], ["Si", 0.499, 0.5033, 0.0051], ["Si", 0.3943, 0.7745, 0.995], ["Si", 0.7209, 0.8664, 0.9923], ["Si", 0.5922, 0.2291, 0.9993], ["Si", 0.8987, 0.2982, 0.0027], ["Si", 0.8045, 0.5804, 0.0041], ["Si", 0.0952, 0.6954, 0.0035], ["Si", 0.5473, 0.2717, 0.6899], ["O", 0.5161, 0.6984, 0.5227], ["O", 0.9965, 0.5982, 0.7754], ["O", 0.1557, 0.0502, 0.4463], ["O", 0.8838, 0.3253, 0.7556], ["Si", 0.5545, 0.0816, 0.5728], ["O", 0.2653, 0.9825, 0.8762], ["O", 0.0374, 0.8287, 0.9783], ["O", 0.5675, 0.4133, 0.7814], ["O", 0.7383, 0.1353, 0.8012], ["Y", 0.2866, 0.2314, 0.8406], ["O", 0.6756, 0.2217, 0.7191], ["O", 0.4079, 0.4926, 0.5652], ["O", 0.1019, 0.0191, 0.9393], ["Y", 0.3965, 0.2996, 0.5238], ["O", 0.2829, 0.7314, 0.8399], ["O", 0.6217, 0.1922, 0.5383], ["O", 0.4332, 0.1555, 0.6855], ["O", 0.8376, 0.5226, 0.5494], ["O", 0.8775, 0.7852, 0.5773], ["O", 0.0467, 0.8274, 0.7294], ["O", 0.9453, 0.3729, 0.646], ["Si", 0.6862, 0.0664, 0.917], ["O", 0.6104, 0.3592, 0.6503], ["O", 0.2213, 0.965, 0.7945], ["O", 0.9404, 0.1579, 0.977], ["Y", 0.9682, 0.4271, 0.8168], ["Si", 0.0773, 0.1241, 0.5426], ["Y", 0.743, 0.8295, 0.6518], ["Y", 0.2495, 0.1517, 0.64], ["O", 0.1476, 0.0664, 0.7014], ["Si", 0.2583, 0.9653, 0.9291], ["O", 0.3552, 0.0759, 0.9528], ["Y", 0.8289, 0.9665, 0.5353], ["O", 0.7742, 0.2532, 0.449], ["O", 0.2394, 0.2856, 0.9745], ["Si", 0.4128, 0.4177, 0.7607], ["O", 0.6784, 0.8815, 0.4821], ["Si", 0.4042, 0.8038, 0.65], ["O", 0.3337, 0.4447, 0.4524], ["Si", 0.0089, 0.9719, 0.7051], ["O", 0.0387, 0.8635, 0.8499], ["O", 0.0479, 0.3523, 0.4471], ["Si", 0.874, 0.6187, 0.5894], ["O", 0.4722, 0.0835, 0.801], ["Si", 0.8014, 0.1821, 0.7538], ["O", 0.9207, 0.1826, 0.5324], ["Si", 0.4042, 0.6608, 0.5608], ["Y", 0.1111, 0.8475, 0.5936], ["O", 0.2155, 0.4001, 0.6409], ["O", 0.7576, 0.71, 0.9752], ["O", 0.4823, 0.5414, 0.8502], ["O", 0.3257, 0.6753, 0.6713], ["Si", 0.5975, 0.1269, 0.8313], ["Y", 0.4176, 0.5017, 0.6409], ["O", 0.0464, 0.5653, 0.6929], ["Y", 0.3389, 0.0546, 0.7457], ["O", 0.5434, 0.3729, 0.9761], ["O", 0.2968, 0.919, 0.6323], ["Si", 0.6016, 0.4332, 0.8339], ["Y", 0.7697, 0.3448, 0.5178], ["O", 0.3175, 0.2835, 0.7707], ["O", 0.2212, 0.7403, 0.4476], ["O", 0.9502, 0.9241, 0.6576], ["O", 0.2586, 0.7301, 0.5562], ["O", 0.8859, 0.0552, 0.7317], ["O", 0.3178, 0.8251, 0.9495], ["O", 0.4562, 0.632, 0.9749], ["O", 0.0704, 0.2241, 0.8399], ["O", 0.7671, 0.611, 0.63], ["O", 0.8809, 0.9631, 0.4506], ["O", 0.2218, 0.456, 0.8448], ["O", 0.425, 0.1703, 0.5906], ["O", 0.5584, 0.3535, 0.4722], ["O", 0.7329, 0.9281, 0.9425], ["O", 0.8052, 0.1539, 0.8955], ["O", 0.8516, 0.4411, 0.9767], ["O", 0.5331, 0.8635, 0.6764], ["O", 0.4547, 0.4077, 0.7092], ["Si", 0.525, 0.8518, 0.504], ["O", 0.5483, 0.279, 0.8517], ["O", 0.4361, 0.8689, 0.4617], ["Y", 0.9862, 0.06, 0.8768], ["O", 0.6801, 0.0001, 0.596], ["O", 0.0984, 0.0961, 0.5944], ["O", 0.0517, 0.9599, 0.5299], ["Si", 0.9788, 0.6743, 0.7301], ["Si", 0.0695, 0.481, 0.6472], ["O", 0.6106, 0.1422, 0.9562], ["O", 0.1978, 0.2151, 0.5223], ["O", 0.343, 0.5587, 0.7765], ["Si", 0.196, 0.8728, 0.8368], ["O", 0.944, 0.6498, 0.4477], ["O", 0.1456, 0.5553, 0.9766], ["O", 0.4354, 0.1478, 0.4501], ["O", 0.4876, 0.9645, 0.5395], ["O", 0.8199, 0.6821, 0.7114], ["Si", 0.3281, 0.5755, 0.8302], ["O", 0.4781, 0.7148, 0.607], ["Y", 0.8008, 0.4564, 0.6892], ["O", 0.0365, 0.5991, 0.6082], ["O", 0.6619, 0.5628, 0.449], ["O", 0.5949, 0.0256, 0.8738], ["O", 0.7598, 0.4593, 0.8409]]}, "structure_after_r2scan": {"lattice_angstrom": [[8.708, 4.354, 0.0], [-4.354, 8.708, 0.0], [0.0, 0.0, 30.745]], "sites_fractional": [["Si", 0.0163, 0.0035, 0.4205], ["Si", 0.2992, 0.097, 0.4219], ["Si", 0.1993, 0.3996, 0.4232], ["Si", 0.509, 0.482, 0.432], ["Si", 0.3636, 0.7914, 0.4231], ["Si", 0.7322, 0.9093, 0.4291], ["Si", 0.593, 0.22, 0.4315], ["Si", 0.913, 0.3015, 0.4199], ["Si", 0.801, 0.6023, 0.422], ["Si", 0.0862, 0.6948, 0.4212], ["C", 0.2516, 0.2503, 0.3888], ["C", 0.3449, 0.9468, 0.3877], ["C", 0.4472, 0.6454, 0.3941], ["C", 0.5509, 0.3501, 0.3892], ["C", 0.6516, 0.0532, 0.3968], ["C", 0.7512, 0.7579, 0.391], ["C", 0.851, 0.451, 0.3881], ["C", 0.9565, 0.1502, 0.3871], ["C", 0.0488, 0.8491, 0.3872], ["C", 0.1467, 0.5469, 0.3884], ["Si", 0.1039, 0.201, 0.3524], ["Si", 0.1988, 0.8994, 0.352], ["Si", 0.3009, 0.5982, 0.3548], ["Si", 0.4024, 0.3008, 0.3539], ["Si", 0.5017, 0.9986, 0.3559], ["Si", 0.5962, 0.7014, 0.3564], ["Si", 0.6987, 0.3998, 0.3538], ["Si", 0.7994, 0.1007, 0.355], ["Si", 0.8986, 0.8017, 0.353], ["Si", 0.9998, 0.4993, 0.3526], ["C", 0.15, 0.05, 0.3186], ["C", 0.45, 0.15, 0.3186], ["C", 0.35, 0.45, 0.3186], ["C", 0.65, 0.55, 0.3186], ["C", 0.55, 0.85, 0.3186], ["C", 0.85, 0.95, 0.3186], ["C", 0.75, 0.25, 0.3186], ["C", 0.05, 0.35, 0.3186], ["C", 0.95, 0.65, 0.3186], ["C", 0.25, 0.75, 0.3186], ["Si", 0.0, 0.0, 0.2832], ["Si", 0.3, 0.1, 0.2832], ["Si", 0.2, 0.4, 0.2832], ["Si", 0.5, 0.5, 0.2832], ["Si", 0.4, 0.8, 0.2832], ["Si", 0.7, 0.9, 0.2832], ["Si", 0.6, 0.2, 0.2832], ["Si", 0.9, 0.3, 0.2832], ["Si", 0.8, 0.6, 0.2832], ["Si", 0.1, 0.7, 0.2832], ["C", 0.25, 0.25, 0.2478], ["C", 0.35, 0.95, 0.2478], ["C", 0.45, 0.65, 0.2478], ["C", 0.55, 0.35, 0.2478], ["C", 0.65, 0.05, 0.2478], ["C", 0.75, 0.75, 0.2478], ["C", 0.85, 0.45, 0.2478], ["C", 0.95, 0.15, 0.2478], ["C", 0.05, 0.85, 0.2478], ["C", 0.15, 0.55, 0.2478], ["Si", 0.1, 0.2, 0.2124], ["Si", 0.2, 0.9, 0.2124], ["Si", 0.3, 0.6, 0.2124], ["Si", 0.4, 0.3, 0.2124], ["Si", 0.5, 1.0, 0.2124], ["Si", 0.6, 0.7, 0.2124], ["Si", 0.7, 0.4, 0.2124], ["Si", 0.8, 0.1, 0.2124], ["Si", 0.9, 0.8, 0.2124], ["Si", 1.0, 0.5, 0.2124], ["C", 0.15, 0.05, 0.177], ["C", 0.45, 0.15, 0.177], ["C", 0.35, 0.45, 0.177], ["C", 0.65, 0.55, 0.177], ["C", 0.55, 0.85, 0.177], ["C", 0.85, 0.95, 0.177], ["C", 0.75, 0.25, 0.177], ["C", 0.05, 0.35, 0.177], ["C", 0.95, 0.65, 0.177], ["C", 0.25, 0.75, 0.177], ["Si", 0.0, 0.0, 0.1416], ["Si", 0.3, 0.1, 0.1416], ["Si", 0.2, 0.4, 0.1416], ["Si", 0.5, 0.5, 0.1416], ["Si", 0.4, 0.8, 0.1416], ["Si", 0.7, 0.9, 0.1416], ["Si", 0.6, 0.2, 0.1416], ["Si", 0.9, 0.3, 0.1416], ["Si", 0.8, 0.6, 0.1416], ["Si", 0.1, 0.7, 0.1416], ["C", 0.25, 0.25, 0.1062], ["C", 0.35, 0.95, 0.1062], ["C", 0.45, 0.65, 0.1062], ["C", 0.55, 0.35, 0.1062], ["C", 0.65, 0.05, 0.1062], ["C", 0.75, 0.75, 0.1062], ["C", 0.85, 0.45, 0.1062], ["C", 0.95, 0.15, 0.1062], ["C", 0.05, 0.85, 0.1062], ["C", 0.15, 0.55, 0.1062], ["Si", 0.1005, 0.1983, 0.0701], ["Si", 0.2024, 0.9027, 0.0691], ["Si", 0.2993, 0.6026, 0.0725], ["Si", 0.3994, 0.3027, 0.0718], ["Si", 0.5004, 0.0015, 0.0675], ["Si", 0.6004, 0.7015, 0.0701], ["Si", 0.6999, 0.3967, 0.0723], ["Si", 0.7988, 0.0946, 0.0686], ["Si", 0.9007, 0.7998, 0.0701], ["Si", 0.9999, 0.4977, 0.0728], ["C", 0.1572, 0.0529, 0.0312], ["C", 0.4508, 0.1596, 0.0338], ["C", 0.3472, 0.4545, 0.0386], ["C", 0.6511, 0.5457, 0.0389], ["C", 0.5495, 0.8511, 0.0283], ["C", 0.8534, 0.9457, 0.0319], ["C", 0.7458, 0.249, 0.0352], ["C", 0.0482, 0.3513, 0.0375], ["C", 0.9497, 0.6424, 0.0384], ["C", 0.251, 0.748, 0.0362], ["Si", 0.0114, 0.9996, 0.9927], ["Si", 0.2979, 0.1406, 0.9982], ["Si", 0.1939, 0.416, 0.0045], ["Si", 0.4995, 0.502, 0.0059], ["Si", 0.3952, 0.7733, 0.9967], ["Si", 0.7208, 0.8653, 0.9947], ["Si", 0.5932, 0.2269, 0.9985], ["Si", 0.8999, 0.2973, 0.0031], ["Si", 0.8047, 0.5795, 0.0046], ["Si", 0.0963, 0.6948, 0.0042], ["Si", 0.5869, 0.231, 0.6897], ["O", 0.5269, 0.6815, 0.5199], ["O", 0.0311, 0.57, 0.7757], ["O", 0.1555, 0.0491, 0.4469], ["O", 0.9142, 0.3018, 0.757], ["Si", 0.578, 0.0599, 0.5725], ["O", 0.2894, 0.9611, 0.8769], ["O", 0.0395, 0.8297, 0.9796], ["O", 0.6056, 0.4004, 0.7763], ["O", 0.7886, 0.108, 0.8049], ["Y", 0.3029, 0.1932, 0.8354], ["O", 0.7097, 0.1843, 0.7222], ["O", 0.4378, 0.4667, 0.5633], ["O", 0.1003, 0.0121, 0.9349], ["Y", 0.4124, 0.2747, 0.5226], ["O", 0.3118, 0.7094, 0.8331], ["O", 0.6349, 0.1702, 0.5361], ["O", 0.4728, 0.1154, 0.6849], ["O", 0.8642, 0.4893, 0.5528], ["O", 0.9003, 0.7529, 0.5822], ["O", 0.0906, 0.8049, 0.734], ["O", 0.9878, 0.3499, 0.6574], ["Si", 0.6993, 0.0651, 0.918], ["O", 0.6565, 0.3172, 0.651], ["O", 0.2611, 0.9662, 0.798], ["O", 0.9442, 0.1559, 0.9786], ["Y", 0.9959, 0.4064, 0.8191], ["Si", 0.0986, 0.0912, 0.5458], ["Y", 0.783, 0.7977, 0.6533], ["Y", 0.2803, 0.1276, 0.6422], ["O", 0.1885, 0.0389, 0.7034], ["Si", 0.2591, 0.9597, 0.9293], ["O", 0.3525, 0.0734, 0.9528], ["Y", 0.8522, 0.9279, 0.5344], ["O", 0.7831, 0.2502, 0.4503], ["O", 0.24, 0.2841, 0.976], ["Si", 0.4484, 0.3853, 0.7573], ["O", 0.6845, 0.869, 0.4816], ["Si", 0.4449, 0.7693, 0.6496], ["O", 0.3378, 0.4424, 0.4527], ["Si", 0.0504, 0.9457, 0.7078], ["O", 0.0696, 0.8406, 0.8468], ["O", 0.0517, 0.351, 0.4482], ["Si", 0.8991, 0.5845, 0.5931], ["O", 0.537, 0.0296, 0.7923], ["Si", 0.8409, 0.1541, 0.7555], ["O", 0.9391, 0.1455, 0.5369], ["Si", 0.427, 0.6346, 0.5599], ["Y", 0.1371, 0.819, 0.5971], ["O", 0.2538, 0.3745, 0.6413], ["O", 0.7574, 0.7102, 0.9766], ["O", 0.5042, 0.5123, 0.8458], ["O", 0.3901, 0.6331, 0.6734], ["Si", 0.633, 0.0968, 0.828], ["Y", 0.4661, 0.4643, 0.6377], ["O", 0.1146, 0.5566, 0.6946], ["Y", 0.3899, 0.0012, 0.7429], ["O", 0.543, 0.3722, 0.977], ["O", 0.3265, 0.8801, 0.6367], ["Si", 0.6276, 0.4088, 0.8297], ["Y", 0.7967, 0.3126, 0.5203], ["O", 0.3668, 0.2444, 0.7693], ["O", 0.2219, 0.7401, 0.4482], ["O", 0.989, 0.8942, 0.6611], ["O", 0.2781, 0.6974, 0.5596], ["O", 0.9293, 0.0296, 0.7346], ["O", 0.3168, 0.823, 0.9519], ["O", 0.457, 0.6315, 0.9764], ["O", 0.0881, 0.1997, 0.8381], ["O", 0.7892, 0.5744, 0.633], ["O", 0.884, 0.9605, 0.4515], ["O", 0.2436, 0.4301, 0.8407], ["O", 0.4538, 0.1505, 0.5933], ["O", 0.5657, 0.3465, 0.4724], ["O", 0.7364, 0.9305, 0.946], ["O", 0.826, 0.1447, 0.898], ["O", 0.8523, 0.4404, 0.9775], ["O", 0.5738, 0.8355, 0.6752], ["O", 0.4902, 0.3679, 0.7061], ["Si", 0.5324, 0.8378, 0.5036], ["O", 0.5708, 0.2499, 0.8427], ["O", 0.4374, 0.8647, 0.4635], ["Y", 0.9876, 0.0356, 0.8696], ["O", 0.7078, 0.9783, 0.5931], ["O", 0.1292, 0.0635, 0.5973], ["O", 0.0745, 0.9269, 0.533], ["Si", 0.0273, 0.6494, 0.7306], ["Si", 0.1112, 0.4579, 0.6517], ["O", 0.6119, 0.1484, 0.953], ["O", 0.2142, 0.1873, 0.5254], ["O", 0.3687, 0.523, 0.7719], ["Si", 0.228, 0.8551, 0.836], ["O", 0.9443, 0.6504, 0.4484], ["O", 0.1462, 0.5546, 0.9775], ["O", 0.4352, 0.1455, 0.4512], ["O", 0.4993, 0.9432, 0.542], ["O", 0.8701, 0.6551, 0.7103], ["Si", 0.3506, 0.548, 0.8252], ["O", 0.5099, 0.6878, 0.6045], ["Y", 0.8282, 0.4279, 0.6949], ["O", 0.0607, 0.5667, 0.6118], ["O", 0.6606, 0.5623, 0.4482], ["O", 0.6204, 0.0113, 0.8734], ["O", 0.7833, 0.4349, 0.8408]]}, "definitions": "The barrier for holes is the channel's valence edge less the insulator's, and that for electrons is the insulator's conduction edge less the channel's. By our own rule, the glass's valence edge passes over one filled level for every 20 anions, which in oxides usually puts it 0.2 to 0.7 eV under the highest, and with nitrogen can put it further. Its conduction edge passes over up to as many empty levels that are spread over fewer than ten atoms.", "run_times": ["r²SCAN and HSE06 on the channel's crystal in our DFT code (8 atoms): 9 s on 16 vCPUs (AMD EPYC).", "melt, quench and vibrations of the glass with PET-MAD, 6 runs (112 atoms): 1,840 to 2,457 s each on 4 vCPUs (AMD EPYC).", "r²SCAN relaxation of the glass in our DFT code, 6 runs (112 atoms): 93 to 392 s each on 16 vCPUs (AMD EPYC, Intel Xeon).", "levels of the glass in our DFT code, once with HSE06 and twice with dielectric-dependent PBE0, 6 runs (112 atoms): 180 to 493 s each on 16 vCPUs (AMD EPYC, Intel Xeon).", "melt and quench of the insulator on the channel with PET-MAD, 10 runs (234 atoms): 1,128 to 1,567 s each on 16 vCPUs (AMD EPYC).", "r²SCAN relaxation of the stack in our DFT code, 10 runs (234 atoms): 71 to 448 s each on 16 vCPUs (AMD EPYC, Intel Xeon)."]}